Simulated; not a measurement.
{"stack_from_the_bottom_up": "Al-terminated CuAl2(110) | about 12 F atoms per nm² | Al2-terminated CuAl2(110)", "subject": "The electrical resistance and the adhesion of a join that holds foreign atoms, such as an etch, a precursor or the air leaves, as at the floor of a via in a chip's wiring.", "series": ["Conductors on both sides of about 12 F atoms per nm² (what changes is the conductor)", "F between two crystals of Al-terminated CuAl2(110) (what changes is its amount)", "About 12 foreign atoms per nm² between two crystals of Al-terminated CuAl2(110) (what changes is their element)"], "method": {"structure": "Plane-wave PAW r²SCAN in our DFT code, at 0 K, with a smooth cutoff centred on 570 eV and no spin–orbit coupling. The slab has 109 atoms and 61 Å², with vacuum beyond it and a dipole correction. Its crystals share one plane lattice, at which each bulk was relaxed along the normal. Each lead's outer planes keep that bulk's spacing, and the upper ones move as one block. The rest was relaxed with 12 k-points in the plane and 0.2 eV of Gaussian smearing, without spin.", "search": "The learned potentials PET-MAD-XS and PET-MAD proposed forms, in 2,565 relaxations and short anneals. Those varied each crystal's translation and twin, the foreign atoms' places, those of a compound's unlike atoms, and the number of each lead's atoms at its face (by whole formula units), which come from or go to its bulk. The first, independent searches ended 0.12, 0.14, 0.17 and 0.19 J/m² over PET-MAD's lowest, and others went on from their forms, so a lower one may well exist. r²SCAN relaxed 13 forms, and the lowest that kept both leads' crystals whole is given, whose start PET-MAD had put 0.12 J/m² over its own. The faces, their orientation and the repeat were chosen, and the foreign atoms were kept at the join and from forming a gas's molecules, so their loss wasn't tried.", "resistance": "Landauer transmission at zero bias between two semi-infinite perfect crystals, from plane-wave PAW DFT in our DFT code, in r²SCAN, PBEsol and LAK (the meta-GGA of Lebeda, Aschebrock and Kümmel), all on one structure. The junction's potential comes from a slab of 196 atoms, with about 15 Å or more of each crystal, k-points that span 38 Å or more, a Gaussian smearing of 0.1 eV and no search for lower electronic states. Each crystal's potential comes from a bulk run of its own. The plane waves fade out smoothly around 570 eV in r²SCAN, 510 eV in PBEsol and 570 eV in LAK. The conductance per area, G, is averaged over the electrons' energies at 300 K, with the atoms at rest, and is summed over 100 inequivalent k-points in r²SCAN, on a fixed mesh of 14×14. With G₁ and G₂ the perfect crystals' ballistic conductances, the specific resistance is 1/G − (1/G₁ + 1/G₂)/2, a formula that takes the arriving electrons' directions to be randomised. 1 fΩ m² is 10⁻¹⁵ Ω m².", "adhesion": "The work of separation is the least that was found for a cut at the join, with the foreign atoms free to take any place on either face, so a fast crack may need more. The leads' atoms only relax after each such move, though that can rebuild a face. None comes from or goes to the bulk on parting, so the faces keep any vacancies of the join. The potentials relaxed 1,355 partings, and r²SCAN their best 6. Those came from two independent searches, whose works agreed within 0.01 J/m². They tried other places for the foreign atoms only in cuts that ran among them or within about a plane of the nearest, though then from any depth, and only relaxed the other cuts. Each half keeps the stack's plane lattice, and was shaken and relaxed by r²SCAN, with no other search for reconstructions. The energies are single points with 28 k-points and 0.15 eV of smearing, extrapolated to none, each with a search for lower electronic states, which tries other magnetic orders in r²SCAN only. PBEsol and RPBE use r²SCAN's structures, scaled evenly to their own mean volume of the two leads."}, "checks_and_errors": {"resistance": "This method missed its lab check. On sharp joins of 27 pairs of elemental metals, the main method differed from the resistances measured in cold, mostly sputtered multilayers by a factor of 1.8 on average, with 16 too high, and several off by over threefold. A magnet counted by a quarter of the sum of its two spins' resistances. Without the 4 pairs that mix most in those samples the mean factor was 1.6. Where two pairs' measurements differ by over 75%, it ordered them rightly 83% of the time. Through a layer of h-BN it was many orders of magnitude under the one measurement, whose transferred sheet may not have been in clean contact. We found no usable measurement for a conducting liner, a residue or a compound's join. As a second code, SIESTA with TBtrans repeated 88 of our smaller junctions in PBEsol, on the same structures and by the same formula. Of those, 53 had a liner or residue, and 81 were drawn at random. It gave no result on 2 more. It hadn't finished 2 more. Our DFT code's whole resistance differed from SIESTA's by a median 1.9%, and by at most 17%.", "adhesion": "Works of adhesion missed our lab check, on 12 similar pairs, nearly all with Cu. Clean cells at 0 K differed from the measurements, most of which were made hot, by 99% of their size on average (10 too high).", "our_tests_of_these_stacks": "In 12 stacks, longer leads with refined k-points moved the resistance by under 4%, but by 9% through graphene. In eight, denser k-points moved the work by under 1%. The structure is far less sure. Nearly tied forms have differed twofold in resistance. In ten such joins a repeat of 1.6 to 2 times the area, with nearly the same amount, changed the resistance by a median 11% and by up to 33%. It changed the work by a median 11% and by up to 43%, except that the weakest join's doubled. Those changes include any misses of the searches. In 12 drawn at random, a search of twice the effort from another seed ended over 0.01 J/m² lower twice and higher twice, by up to 0.09 J/m² (about 4% of a typical work). ", "limits": "A join with foreign atoms is in the lowest form that was found with the conductors' faces free to rearrange, and not as a process would leave it. Leads of one conductor are aligned or twinned, so their clean join has no ordinary grain boundary and little or no resistance, whereas two conductors' has its own. The repeat is too small for wide islands. Semilocal functionals can make an oxide or a halide conduct too well."}, "layers_in_r²SCAN": {"lower CuAl2": {"crystal": "θ phase", "surface_cells": 3, "principal_strains_in_the_plane_percent": [0.0, 0.0], "strain_along_the_normal_percent": 0.0}, "F": {"atoms": {"F": 7}, "atoms_per_nm2": 11.5, "range_of_their_heights_A": 1.23}, "upper CuAl2": {"crystal": "θ phase", "surface_cells": 3, "principal_strains_in_the_plane_percent": [0.0, 0.0], "strain_along_the_normal_percent": 0.0, "least_angle_between_its_closest_rows_and_those_of_the_crystal_below_deg": 0}, "the_conductor's_atoms_at_the_join_beyond_two_perfect_faces": 0}, "resistance": {"by_method": {"r²SCAN": {"specific_resistance_fOhm_m2": 10.1, "conductance_per_fOhm_m2": 0.08942, "perfect_crystal's_ballistic_conductance_per_fOhm_m2": 0.895, "percent_of_channels_reflected": 90.0, "change_in_the_resistance_on_every_other_k_point_percent": 0.3}, "PBEsol": {"specific_resistance_fOhm_m2": 8.83, "conductance_per_fOhm_m2": 0.1009, "perfect_crystal's_ballistic_conductance_per_fOhm_m2": 0.923, "percent_of_channels_reflected": 89.1, "change_in_the_resistance_on_every_other_k_point_percent": 0.1}, "LAK": {"specific_resistance_fOhm_m2": 10.9, "conductance_per_fOhm_m2": 0.08314, "perfect_crystal's_ballistic_conductance_per_fOhm_m2": 0.88, "percent_of_channels_reflected": 90.6, "change_in_the_resistance_on_every_other_k_point_percent": 0.4}}, "range_across_methods_as_percent_of_their_mean": 20.8, "what_it_adds_to_a_via_of_10_by_10_nm_in_r²SCAN_ohm": 101}, "adhesion": {"the weakest cut": {"work_of_separation_J_m2": {"r²SCAN": 0.72, "PBEsol": 0.67, "RPBE": 0.3}, "F_atoms_on_each_half": {"lower": 3, "upper": 4}, "outer_layers_of_each_relaxed_half_ending_at_its_face": {"lower": "3 Al / 5 Cu + 4 Al (over 0.9 Å) / 2 F + 1 Al / 1 F", "upper": "3 Al / 6 Cu + 3 Al (over 1.1 Å) / 4 Al + 1 Cu (over 0.7 Å) / 4 F"}, "work_functions_of_the_parted_faces_in_r²SCAN_eV": {"lower half": 5.12, "upper half": 4.52}}}, "other_low_forms": [{"r²SCAN_energy_over_the_given_form_J_m2": 0.031, "r²SCAN_specific_resistance_fOhm_m2": 10.9, "doubts": ["Some of these results are doubtful; see the notes after them."], "notes_on_the_results": {"doubts": ["In r²SCAN: a crystal's potential in the slab strays from its bulk's by over 0.15 eV somewhere, so the slab may be too short."]}}, {"r²SCAN_energy_over_the_given_form_J_m2": 0.032, "r²SCAN_specific_resistance_fOhm_m2": 9.04, "doubts": ["Some of these results are doubtful; see the notes after them."], "notes_on_the_results": {"doubts": ["In r²SCAN: a crystal's potential in the slab strays from its bulk's by over 0.15 eV somewhere, so the slab may be too short."]}}], "with_copper_for_comparison": {"Cu(111) | about 12 F atoms per nm² | Cu(111)": {"specific_resistance_fOhm_m2": {"r²SCAN": 7.28, "PBEsol": 5.75, "LAK": 8.0}, "work_of_separation_J_m2": {"r²SCAN": 0.87, "PBEsol": 0.69, "RPBE": 0.22}}}, "bonds_and_charges_in_r²SCAN": {"F": {"its_atoms": {"F": {"atoms": 7}}, "their_neighbours": {"F-F": {"shortest_A": 2.48}, "F-Al": {"shortest_A": 1.78, "within_2.14_A": {"for_each_atom": 2.0, "mean_A": 1.83}}, "F-Cu": {"shortest_A": 3.07}}, "the_leads'_atoms_that_it_touches_beyond_that_range": {"Al": {"atoms": 9}}}, "the leads' deeper relaxed planes": {"lower CuAl2": {"Al": {"atoms": 12}, "Cu": {"atoms": 6}}, "upper CuAl2": {"Al": {"atoms": 13}, "Cu": {"atoms": 6}}}}, "notes": ["From the bottom up, the repeat's layers of atoms around the F are 3 Al / 5 Cu + 1 Al / 3 Al / 2 Al / 3 F / 2 F / 3 Al + 2 F + 1 Cu / 2 Al / 6 Cu + 1 Al / 3 Al, with 0.8, 0.8, 1.2, 0.6, 0.6, 0.8, 1.3, 0.8 and 0.8 Å between their mean heights. The plane there that the fewest bonds between the leads' atoms cross has 7% as many as in the lower crystal, counting a bond as fading from 2.63 to 2.94 Å.", "On parting, 2 Al + 1 Cu of the leads moved by over 1 Å (up to 2.7), and the work includes whatever that rebuilding gains.", "In r²SCAN, PBEsol and LAK: a crystal's potential in the slab strays from its bulk's by over 0.15 eV somewhere, so the slab may be too short."], "structure": {"about": "The relaxed slab. Its first 21 atoms and its next 27 are perfect crystal, which the lower and the upper lead continue.", "cell_A": [[8.3568, 0.0, 0.0], [-4.0469, 7.3115, 0.0], [0.0, 0.0, 38.0]], "atoms_A": [["Al", 5.603, 0.054, 10.744], ["Al", -2.666, 4.929, 10.744], ["Al", 1.469, 2.492, 10.744], ["Al", 2.85, 0.109, 9.392], ["Al", 2.937, 4.983, 9.392], ["Al", -1.285, 2.546, 9.392], ["Al", 4.222, 2.437, 9.392], ["Al", 0.0, 0.0, 9.392], ["Al", 0.088, 4.874, 9.392], ["Al", 1.469, 2.492, 8.041], ["Al", 5.603, 0.054, 8.041], ["Al", -2.666, 4.929, 8.041], ["Cu", 1.425, 0.054, 7.27], ["Cu", 1.512, 4.929, 7.27], ["Cu", 5.647, 2.492, 7.27], ["Cu", -0.555, 6.147, 7.27], ["Cu", 3.58, 3.71, 7.27], ["Cu", -0.642, 1.273, 7.27], ["Al", 3.536, 1.273, 6.5], ["Al", 3.624, 6.147, 6.5], ["Al", -0.599, 3.71, 6.5], ["Cu", 2.598, 2.057, 26.121], ["Cu", 2.686, 6.931, 26.121], ["Cu", -1.536, 4.494, 26.121], ["Cu", 0.531, 3.276, 26.121], ["Cu", 4.665, 0.838, 26.121], ["Cu", 4.753, 5.713, 26.121], ["Al", 0.575, 5.713, 26.891], ["Al", 4.709, 3.276, 26.891], ["Al", 0.487, 0.838, 26.891], ["Al", 3.328, 5.658, 28.243], ["Al", -0.894, 3.221, 28.243], ["Al", 3.241, 0.784, 28.243], ["Al", 1.956, 3.33, 28.243], ["Al", 6.09, 0.893, 28.243], ["Al", -2.179, 5.767, 28.243], ["Al", 4.709, 3.276, 29.594], ["Al", 0.487, 0.838, 29.594], ["Al", 0.575, 5.713, 29.594], ["Cu", 4.665, 0.838, 30.365], ["Cu", 4.753, 5.713, 30.365], ["Cu", 0.531, 3.276, 30.365], ["Cu", 2.598, 2.057, 30.365], ["Cu", 2.686, 6.931, 30.365], ["Cu", -1.536, 4.494, 30.365], ["Al", 2.642, 4.494, 31.135], ["Al", 6.776, 2.057, 31.135], ["Al", -1.493, 6.931, 31.135], ["Al", 5.671, 0.122, 16.556], ["Al", 5.595, 4.81, 16.593], ["Al", 1.471, 2.497, 16.466], ["Cu", 1.476, 4.967, 15.742], ["Cu", 5.651, 2.477, 15.646], ["Cu", 1.433, 0.009, 15.708], ["Cu", 3.568, 3.709, 15.747], ["Cu", -0.627, 1.249, 15.714], ["Cu", 3.126, 5.325, 20.064], ["Al", 3.619, 6.131, 14.874], ["Al", -0.599, 3.632, 15.038], ["Al", 3.527, 1.338, 15.038], ["Al", 0.869, 6.177, 13.564], ["Al", 4.973, 3.777, 13.603], ["Al", 0.797, 1.317, 13.598], ["Al", 6.314, 1.194, 13.588], ["Al", -1.985, 6.107, 13.548], ["Al", 2.138, 3.666, 13.62], ["Al", 3.542, 1.265, 12.307], ["Al", 3.621, 6.146, 12.2], ["Al", -0.603, 3.717, 12.308], ["Cu", -0.552, 6.147, 11.486], ["Cu", 3.571, 3.692, 11.498], ["Cu", -0.637, 1.289, 11.491], ["Cu", 1.506, 4.912, 11.49], ["Cu", 5.646, 2.495, 11.513], ["Cu", 1.431, 0.068, 11.486], ["Al", 6.037, 0.9, 19.823], ["Al", -0.578, 6.14, 15.897], ["Al", 0.006, -0.007, 17.759], ["Al", -2.134, 5.692, 19.824], ["Al", 1.945, 3.297, 19.891], ["Al", 2.958, 5.076, 17.705], ["Al", 0.6, 5.676, 21.065], ["Al", 4.665, 3.278, 21.085], ["Al", 0.504, 0.867, 21.618], ["Cu", 0.521, 3.302, 21.897], ["Cu", 4.652, 0.815, 21.951], ["Cu", 4.794, 5.715, 21.827], ["Cu", -1.544, 4.475, 21.952], ["Cu", 2.626, 2.058, 21.9], ["Cu", 2.669, 6.97, 21.829], ["Al", -1.41, 6.886, 22.697], ["Al", 2.657, 4.526, 22.705], ["Al", 6.7, 2.107, 22.703], ["Al", 1.299, 6.877, 24.021], ["Al", 5.378, 4.472, 24.02], ["Al", 1.186, 2.025, 24.042], ["Al", -0.104, 4.55, 24.034], ["Al", 4.022, 2.119, 24.033], ["Al", 4.104, 6.972, 24.031], ["Al", 2.645, 4.5, 25.388], ["Al", 6.759, 2.061, 25.383], ["Al", -1.481, 6.918, 25.381], ["F", -0.39, 6.008, 19.521], ["F", -2.622, 7.177, 18.937], ["F", 1.467, 2.467, 18.354], ["F", 5.454, 2.575, 19.56], ["F", -2.176, 4.687, 18.355], ["F", 7.582, 1.186, 18.952], ["F", 5.195, 0.433, 18.327]]}, "run_times": ["r²SCAN relaxation of a bulk crystal, in our DFT code (6 atoms): 23 s on 16 vCPUs (AMD EPYC).", "r²SCAN relaxation of the bulk crystals on their common plane lattice, in our DFT code (6 atoms): 30 s on 16 vCPUs (AMD EPYC).", "search for the stack's forms with the learned potentials PET-MAD-XS and PET-MAD, 10 runs (109 atoms): 1,103 to 3,208 s each on 16 vCPUs (AMD EPYC).", "r²SCAN relaxation of the stack, in our DFT code, 13 runs (106 to 109 atoms): 225 to 679 s each on 16 vCPUs (Intel Xeon).", "r²SCAN single point of a strained bulk crystal, in our DFT code (6 atoms): 47 s on 16 vCPUs (AMD EPYC).", "r²SCAN single point, in our DFT code, 3 runs (109 atoms): 39 to 44 s each on one H100.", "search for the weakest cut with the learned potentials PET-MAD-XS and PET-MAD, 2 runs (109 atoms): 559 to 578 s each on 16 vCPUs (AMD EPYC).", "r²SCAN relaxation of one of the parted halves, in our DFT code, 12 runs (51 to 58 atoms): 77 to 253 s each on 16 vCPUs (AMD EPYC, Intel Xeon).", "r²SCAN single point, in our DFT code, 2 runs (52 to 57 atoms): 809 to 876 s each on 16 vCPUs (Intel Xeon).", "PBEsol relaxation of a bulk crystal, in our DFT code (6 atoms): 22 s on 16 vCPUs (AMD EPYC).", "PBEsol single point, in our DFT code, 2 runs (52 to 57 atoms): 200 to 244 s each on 16 vCPUs (AMD EPYC).", "RPBE relaxation of a bulk crystal, in our DFT code (6 atoms): 21 s on 16 vCPUs (AMD EPYC).", "RPBE single point, in our DFT code, 2 runs (52 to 57 atoms): 197 to 481 s each on 16 vCPUs (AMD EPYC, Intel Xeon).", "PBEsol single point, in our DFT code (109 atoms): 23 s on one H100.", "RPBE single point, in our DFT code (109 atoms): 26 s on one H100.", "r²SCAN transmission in our DFT code, 3 runs (196 atoms): 80 to 97 s each on one H100.", "PBEsol transmission in our DFT code (196 atoms): 66 s on one H100.", "LAK transmission in our DFT code (196 atoms): 88 s on one H100."]}